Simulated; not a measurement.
{"material": "amorphous Ga₀.₉Lu₀.₁O₁.₅ on 4H-SiC", "family": "amorphous insulators on GaN and silicon carbide", "design": {"channel": "4H-SiC", "host": "Ga", "guest": "Lu", "share": 0.1, "nitrogen": 0}, "what": "one cell of amorphous Ga₀.₉Lu₀.₁O₁.₅", "formula": "Ga43Lu5O72", "method": "Quenched from the melt with the learned potential PET-MAD, which also gave the vibrations, and relaxed with its cell in r²SCAN (our DFT code). The gap with vibrations is from one snapshot, so its difference from the gap at rest is noisy. A gap is at Γ. It passes over one filled level for every 20 anions, and up to as many empty ones that are spread over fewer than ten atoms. The optical permittivity is from r²SCAN in VASP.", "check_against_measurements": {"summary": "Barriers for holes were compared with 18 photoemission values from three groups, mostly of simple oxides on GaN. A change of insulator within one group's values was 0.63 eV off, against 1.03 eV for predicting no change, but among the metal oxides alone it was hardly better than predicting no change. Barriers for electrons failed the same check (1.6 eV off, no better than no change), and oxynitrides, the interface's own dipole and the other properties are unchecked.", "properties": {"barrier for holes": {"bar": "missed, with an error in a change of 0.63 eV, where 0.5 was allowed and predicting no change gives 1.03", "least_change_taken_as_resolved": "0.65 eV"}}, "failed": {"barrier for electrons": "an error in a change of 1.63 eV, against a bar of 0.50 and 1.60 for predicting no change"}}, "known_limit": "Against 12 measured cases on GaN and SiC, ten of this method's conduction edges were within about 0.8 eV, as often high as low. MgO's was about 3 eV too low, and that of an oxide of Al and Ti 1.5 eV too high. So a change in the barrier for electrons between insulators was no better than predicting none.", "caveats": ["By our own rule, a cell is partly crystallised if its cations' strongest Bragg peak is over half a perfect crystal's. Glassy ones have 0.15 to 0.4 of it, and some lie between.", "The hybrid's gaps of these glasses can miss those of real films by about 2 eV either way. Silica's is 9.9 eV against a measured 8.9 (Afanas'ev and Stesmans, 2000), and MgO's barriers on GaN are 2.3 eV for holes and 0.1 for electrons, against a measured 1.2 and 2.8 (Supardan and colleagues, 2019)."], "quench_ps": 15.0, "partly_crystallised": false, "density_g_cm3": 5.352, "optical_permittivity_zz": 3.332, "gap_ev": {"r2scan": 2.651, "hse06": 3.812, "dielectric_dependent_pbe0": 5.048, "dielectric_dependent_pbe0_with_vibrations": 4.747}, "cations": {"Ga": {"anions_around": 4.395, "median_bond_angstrom": 1.877}, "Lu": {"anions_around": 6.6, "median_bond_angstrom": 2.262}}, "largest_force_left_ev_angstrom": 0.044, "structure_from_learned_potential": {"lattice_angstrom": [[11.571, 0.0, 0.0], [0.0, 11.571, 0.0], [0.0, 0.0, 11.571]], "sites_fractional": [["O", 0.0557, 0.0364, 0.3407], ["O", 0.8205, 0.2727, 0.8734], ["O", 0.6777, 0.9275, 0.8516], ["O", 0.0847, 0.7376, 0.6269], ["O", 0.3906, 0.3081, 0.7077], ["Ga", 0.0861, 0.0326, 0.4935], ["Ga", 0.2202, 0.6535, 0.6601], ["O", 0.573, 0.611, 0.153], ["O", 0.4342, 0.977, 0.7185], ["Lu", 0.7752, 0.5871, 0.4529], ["O", 0.2043, 0.906, 0.0507], ["O", 0.7721, 0.3024, 0.6238], ["Ga", 0.5675, 0.6445, 0.3066], ["O", 0.2002, 0.1824, 0.7091], ["Ga", 0.2904, 0.2499, 0.8314], ["O", 0.8874, 0.628, 0.0903], ["Ga", 0.1505, 0.0535, 0.7972], ["O", 0.4364, 0.5422, 0.7645], ["O", 0.6179, 0.5077, 0.3698], ["Ga", 0.1066, 0.2339, 0.1786], ["Ga", 0.8835, 0.2442, 0.7252], ["Lu", 0.2133, 0.4639, 0.1009], ["Ga", 0.6804, 0.4308, 0.6596], ["Ga", 0.7706, 0.4225, 0.899], ["Ga", 0.9888, 0.6492, 0.2173], ["O", 0.457, 0.9016, 0.4526], ["O", 0.3435, 0.7551, 0.6093], ["O", 0.3814, 0.1112, 0.125], ["Ga", 0.5276, 0.2691, 0.785], ["O", 0.5856, 0.7735, 0.7001], ["Lu", 0.7319, 0.0131, 0.1162], ["O", 0.6768, 0.9623, 0.578], ["O", 0.2455, 0.113, 0.9078], ["Ga", 0.8361, 0.0017, 0.5743], ["O", 0.5945, 0.7234, 0.4529], ["Ga", 0.116, 0.278, 0.6093], ["Lu", 0.0845, 0.914, 0.2031], ["O", 0.2327, 0.9733, 0.5201], ["O", 0.3768, 0.494, 0.0], ["O", 0.7233, 0.8275, 0.0845], ["Ga", 0.9073, 0.0974, 0.3023], ["Ga", 0.4336, 0.7419, 0.4796], ["Ga", 0.4624, 0.621, 0.0428], ["Ga", 0.0725, 0.448, 0.8399], ["O", 0.6473, 0.2708, 0.39], ["Ga", 0.8015, 0.8167, 0.2449], ["O", 0.5171, 0.2836, 0.19], ["O", 0.7702, 0.4032, 0.1835], ["O", 0.9798, 0.2486, 0.278], ["O", 0.8072, 0.756, 0.532], ["Ga", 0.7487, 0.7297, 0.6894], ["O", 0.689, 0.9134, 0.3072], ["Ga", 0.3733, 0.2297, 0.2654], ["Ga", 0.5877, 0.959, 0.7202], ["Ga", 0.9072, 0.6483, 0.9286], ["O", 0.749, 0.6618, 0.2735], ["O", 0.2476, 0.3053, 0.1993], ["O", 0.8562, 0.4012, 0.433], ["O", 0.0137, 0.9847, 0.8255], ["O", 0.2292, 0.5475, 0.2788], ["Ga", 0.9669, 0.7594, 0.5019], ["Ga", 0.7339, 0.5639, 0.1348], ["O", 0.7408, 0.5703, 0.6372], ["Ga", 0.7881, 0.262, 0.4696], ["O", 0.8427, 0.09, 0.7106], ["O", 0.1953, 0.9065, 0.7514], ["O", 0.9664, 0.5996, 0.4769], ["O", 0.1433, 0.5599, 0.9558], ["O", 0.3199, 0.5424, 0.5393], ["O", 0.0144, 0.3367, 0.7229], ["Ga", 0.3139, 0.9152, 0.6459], ["O", 0.244, 0.8592, 0.301], ["O", 0.6307, 0.1518, 0.0308], ["O", 0.2094, 0.3688, 0.8964], ["Ga", 0.4633, 0.7019, 0.7791], ["Ga", 0.2705, 0.4634, 0.4066], ["O", 0.5463, 0.4103, 0.5759], ["O", 0.6349, 0.3891, 0.8034], ["Ga", 0.0049, 0.4565, 0.4267], ["O", 0.9736, 0.9232, 0.5357], ["O", 0.7709, 0.696, 0.8556], ["O", 0.9182, 0.497, 0.8704], ["O", 0.0456, 0.3562, 0.0864], ["O", 0.8661, 0.8521, 0.7224], ["Ga", 0.0348, 0.837, 0.7482], ["Ga", 0.67, 0.7886, 0.9393], ["O", 0.9507, 0.773, 0.3172], ["Ga", 0.9257, 0.3751, 0.1913], ["Ga", 0.2735, 0.7074, 0.2444], ["Ga", 0.405, 0.4518, 0.64], ["Ga", 0.2939, 0.5232, 0.8632], ["O", 0.9971, 0.4986, 0.2684], ["O", 0.0264, 0.1644, 0.5546], ["O", 0.6939, 0.5143, 0.9919], ["Ga", 0.4849, 0.2042, 0.0511], ["Ga", 0.6745, 0.278, 0.2288], ["O", 0.4092, 0.6783, 0.3367], ["O", 0.347, 0.1197, 0.368], ["Ga", 0.8518, 0.9717, 0.8292], ["O", 0.4347, 0.2582, 0.9147], ["O", 0.8299, 0.1098, 0.4484], ["O", 0.5232, 0.7207, 0.9301], ["O", 0.389, 0.3583, 0.3822], ["O", 0.8919, 0.9594, 0.1989], ["Ga", 0.326, 0.9698, 0.3842], ["Ga", 0.7155, 0.1492, 0.8962], ["O", 0.1164, 0.7197, 0.1584], ["O", 0.2986, 0.697, 0.8211], ["O", 0.1184, 0.0902, 0.128], ["Ga", 0.5393, 0.3837, 0.4193], ["O", 0.6131, 0.1367, 0.7739], ["O", 0.1387, 0.3857, 0.4811], ["Ga", 0.6224, 0.8871, 0.4461], ["Ga", 0.2536, 0.0527, 0.0527], ["Lu", 0.191, 0.7461, 0.9732], ["O", 0.0226, 0.7489, 0.8853], ["O", 0.8258, 0.0526, 0.9619], ["O", 0.1859, 0.513, 0.7301], ["O", 0.7755, 0.1586, 0.2198], ["O", 0.331, 0.6935, 0.097]]}, "structure_after_r2scan": {"lattice_angstrom": [[11.314, -0.351, -0.007], [-0.351, 11.551, 0.107], [-0.007, 0.107, 11.941]], "sites_fractional": [["O", 0.0647, 0.0508, 0.338], ["O", 0.8011, 0.2547, 0.8701], ["O", 0.6779, 0.9328, 0.8468], ["O", 0.057, 0.7249, 0.664], ["O", 0.4035, 0.3215, 0.7062], ["Ga", 0.0984, 0.0419, 0.486], ["Ga", 0.2027, 0.6639, 0.688], ["O", 0.5763, 0.6093, 0.1471], ["O", 0.4351, 0.9005, 0.7253], ["Lu", 0.7639, 0.5979, 0.4552], ["O", 0.1871, 0.909, 0.0539], ["O", 0.7692, 0.2909, 0.6258], ["Ga", 0.5715, 0.6457, 0.2994], ["O", 0.2033, 0.1998, 0.7042], ["Ga", 0.298, 0.259, 0.8279], ["O", 0.8781, 0.6069, 0.0858], ["Ga", 0.1569, 0.0608, 0.7759], ["O", 0.4281, 0.5643, 0.764], ["O", 0.6083, 0.5046, 0.3598], ["Ga", 0.1, 0.2364, 0.1769], ["Ga", 0.8731, 0.239, 0.7328], ["Lu", 0.201, 0.4777, 0.1119], ["Ga", 0.7083, 0.4314, 0.6583], ["Ga", 0.7654, 0.4052, 0.9039], ["Ga", 0.9871, 0.6423, 0.2014], ["O", 0.4506, 0.8808, 0.4708], ["O", 0.3035, 0.7404, 0.5851], ["O", 0.3539, 0.1352, 0.1092], ["Ga", 0.5367, 0.2705, 0.7806], ["O", 0.6005, 0.7647, 0.703], ["Lu", 0.7275, 0.0194, 0.1199], ["O", 0.6771, 0.9618, 0.5737], ["O", 0.2582, 0.1077, 0.8887], ["Ga", 0.841, 0.0082, 0.5699], ["O", 0.5919, 0.7056, 0.4642], ["Ga", 0.1127, 0.2914, 0.61], ["Lu", 0.0795, 0.9285, 0.2066], ["O", 0.2466, 0.9848, 0.5073], ["O", 0.3647, 0.5136, 0.0053], ["O", 0.7243, 0.8339, 0.0845], ["Ga", 0.9021, 0.1045, 0.3077], ["Ga", 0.4227, 0.7039, 0.4813], ["Ga", 0.4633, 0.6371, 0.0444], ["Ga", 0.0695, 0.4443, 0.8378], ["O", 0.6436, 0.2717, 0.4008], ["Ga", 0.7968, 0.8179, 0.2356], ["O", 0.5159, 0.2835, 0.1848], ["O", 0.769, 0.4078, 0.2125], ["O", 0.9789, 0.2527, 0.2828], ["O", 0.8029, 0.7642, 0.5426], ["Ga", 0.7565, 0.7221, 0.7012], ["O", 0.6822, 0.8969, 0.3129], ["Ga", 0.3678, 0.2236, 0.2571], ["Ga", 0.5948, 0.9393, 0.7102], ["Ga", 0.9055, 0.637, 0.9323], ["O", 0.7462, 0.6641, 0.2776], ["O", 0.242, 0.3123, 0.2106], ["O", 0.8565, 0.4177, 0.4542], ["O", 0.0259, 0.989, 0.8414], ["O", 0.2484, 0.544, 0.2846], ["Ga", 0.965, 0.7656, 0.5405], ["Ga", 0.7239, 0.5436, 0.1342], ["O", 0.7771, 0.5727, 0.6436], ["Ga", 0.7891, 0.2681, 0.4736], ["O", 0.8518, 0.0829, 0.7086], ["O", 0.186, 0.9179, 0.7202], ["O", 0.9698, 0.6346, 0.4554], ["O", 0.1411, 0.5552, 0.9443], ["O", 0.3716, 0.5384, 0.5152], ["O", 0.0085, 0.3352, 0.7237], ["Ga", 0.3131, 0.8998, 0.6223], ["O", 0.2363, 0.8515, 0.2985], ["O", 0.609, 0.1251, 0.0235], ["O", 0.2096, 0.3664, 0.89], ["Ga", 0.4571, 0.731, 0.7829], ["Ga", 0.2822, 0.4538, 0.4049], ["O", 0.5704, 0.4286, 0.5751], ["O", 0.6429, 0.3983, 0.7941], ["Ga", 0.0075, 0.4843, 0.432], ["O", 0.9777, 0.93, 0.5333], ["O", 0.7668, 0.6886, 0.8692], ["O", 0.9118, 0.4888, 0.8704], ["O", 0.0376, 0.3627, 0.0933], ["O", 0.8713, 0.8503, 0.7375], ["Ga", 0.0356, 0.8389, 0.7733], ["Ga", 0.6779, 0.795, 0.9418], ["O", 0.9562, 0.7826, 0.2509], ["Ga", 0.9235, 0.3774, 0.2023], ["Ga", 0.2819, 0.7085, 0.241], ["Ga", 0.4315, 0.4692, 0.6449], ["Ga", 0.292, 0.5222, 0.8647], ["O", 0.0, 0.502, 0.2757], ["O", 0.0386, 0.1676, 0.5476], ["O", 0.6815, 0.4587, 0.0117], ["Ga", 0.4827, 0.2116, 0.0464], ["Ga", 0.6651, 0.279, 0.2447], ["O", 0.4225, 0.6992, 0.325], ["O", 0.3945, 0.0937, 0.3342], ["Ga", 0.8618, 0.9781, 0.8333], ["O", 0.446, 0.2714, 0.9101], ["O", 0.8304, 0.1175, 0.4501], ["O", 0.5233, 0.7336, 0.9286], ["O", 0.3845, 0.3356, 0.3895], ["O", 0.8854, 0.9788, 0.21], ["Ga", 0.3386, 0.9543, 0.3779], ["Ga", 0.6926, 0.1166, 0.8926], ["O", 0.1366, 0.6653, 0.1439], ["O", 0.2882, 0.7132, 0.8216], ["O", 0.0991, 0.1002, 0.1108], ["Ga", 0.5356, 0.3818, 0.4298], ["O", 0.5958, 0.1267, 0.7672], ["O", 0.1384, 0.4088, 0.4898], ["Ga", 0.6199, 0.8699, 0.4523], ["Ga", 0.232, 0.0611, 0.0338], ["Lu", 0.1991, 0.7456, 0.9837], ["O", 0.0225, 0.7507, 0.9056], ["O", 0.8215, 0.0484, 0.9633], ["O", 0.1841, 0.5114, 0.7262], ["O", 0.763, 0.164, 0.2246], ["O", 0.3518, 0.7276, 0.1004]]}, "run_times": ["r²SCAN and HSE06 on the channel's crystal in our DFT code (8 atoms): 8 s on 16 vCPUs (Intel Xeon).", "melt, quench and vibrations of the glass with PET-MAD, 6 runs (120 atoms): 2,137 to 2,236 s each on 4 vCPUs (AMD EPYC).", "r²SCAN relaxation of the glass in our DFT code, 6 runs (120 atoms): 237 to 424 s each on 16 vCPUs (AMD EPYC, Intel Xeon).", "levels of the glass in our DFT code, once with HSE06 and twice with dielectric-dependent PBE0, 6 runs (120 atoms): 476 to 861 s each on 16 vCPUs (AMD EPYC, Intel Xeon).", "melt and quench of the insulator on the channel with PET-MAD, 10 runs (290 atoms): 1,416 to 2,298 s each on 16 vCPUs (AMD EPYC).", "r²SCAN relaxation of the stack in our DFT code, 10 runs (386 atoms): 205 to 427 s each on 16 vCPUs (Intel Xeon)."]}